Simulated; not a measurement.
{"material": "amorphous SiO₂/largely crystalline HfO₂ with an oxide layer of Be, at 3.6×10¹⁴ cations/cm²", "family": "thinner and thicker dipole layers between amorphous silica and largely crystalline hafnia", "design": {"dopant": "Be", "codopant": null, "share": 50, "cations": 4}, "added_cations_1e14_per_cm2": {"Be": 3.63}, "method": "Learned potentials made this structure. NEP89 quenched the two films, and PET-MAD relaxed them, and then, with every mass set to 25 u, melted the middle of the stack at 5000 K, held it at 3200 K for 4.5 ps, cooled it to 1400 K in 9 ps and then to 100 K, and relaxed it. r²SCAN at 500 eV (PAW, Γ point, dipole correction) then relaxed it for up to 12 steps, towards 0.12 eV/Å. Atoms tagged 0 stayed where the potentials put them, and those tagged 2 moved as one body. The undoped stacks' and crystalline oxides' values were calculated beforehand in the DFT code, with the same PAW files. A threshold shift is the vacuum step of a blank, which is the same stack with a layer of HfO₂, less this stack's. The blank's layer has as many cations as this one. What HSE06 adds to the blank is taken from a blank with eight. No cell was tested for whether bonds still join the silica to the hafnia.", "check_against_measurements": "At this dose the method failed its check. With La, Al and Y, mean shifts from the blank were 0.165 V off, where predicting no shift gives 0.166, though the three came out in the measured order. From the stack with no layer, which wasn't the check's zero, they were 0.05 V off. The measured values were interpolated or scaled from other doses, and the other elements and quantities are unchecked at this one. No measured shift was compared for Be.", "limits": "There is no silicon channel, gate metal or fixed charge, and the layer was put at the interface by hand. The potentials have no explicit long-range electrostatics. PET-MAD's energies favour large dipoles more than r²SCAN's do, so it probably exaggerates differences between layers. The slab's free faces can set its gap. The melt's height is fixed by an assumed volume for each oxide, which the added thickness mostly repeats.", "note": "This is one small glass. Its step scatters from glass to glass by 0.6 to 1.2 V, depending on the layer, so only the mean of many is a prediction. A state's shares are as the DFT code divides it among the atoms, and another division would give other shares.", "zero_of_the_shifts": "The blank only adds HfO₂ to HfO₂, which should shift nothing, yet its vacuum step lies 0.21 ± 0.05 V from that of the stack with no layer, for an unknown cause. So the zero of these shifts is unsure by about that much, and those from the blank were mostly more negative than the measured ones.", "threshold_shift_of_all_cells_V": {"mean": 0.007, "standard_error": 0.064, "cells": 128, "mean_from_the_stack_with_no_layer": 0.22}, "r2SCAN": {"vacuum_step_hafnia_less_silica_eV": -1.246, "slab_gap_eV": 4.294, "highest_filled_state_shares": {"O": 0.95, "Si": 0.0, "Hf": 0.05, "Be": 0.0}, "lowest_empty_state_shares": {"O": 0.38, "Si": 0.0, "Hf": 0.61, "Be": 0.0}, "threshold_shift_V": 0.023, "largest_force_left_eV_per_angstrom": 0.078, "dopants": {"Be": {"effective_coordination_number": 3.2, "oxygen_bond_angstrom": 1.565, "share_of_its_oxygens_on_Si": 0.27, "share_of_its_oxygens_on_Hf": 0.91}}, "Si_O_Si_bridges": 41, "oxygens_on_one_Si": 14, "O_O_bonds": 0}, "structure_from_the_learned_potentials": {"cell_angstrom": [10.5, 10.5, 27.0], "elements": "O O Si O Si O Si O O O O Si O Si O O Si O O O O O O Si O O O O Si O O O Si Si Si O O Si O O Si O Si O O Si Si O O Si O Si Si O Si Si O O O O O O O O O O O Si O O Si Si Hf O O Hf O Hf Hf O O O O O O Hf O Hf O O O O O Hf Hf O Hf Hf O O Hf Hf O O Hf Hf Hf O O Hf O Hf O O O O O O Hf Hf O O O Hf O Hf O O O O O O O O O O O O Hf O O O Hf Hf Be Be O Be O Be O O", "tags": "11100011000100101010111111001111011110100100110001010000101110011011010122222211221222221121222212211121121121211122221212121121112111112112112111111111", "positions_angstrom": [[7.554, 4.886, 10.773], [1.286, 5.805, 12.144], [0.74, 4.279, 12.43], [10.055, 2.446, 9.129], [4.059, 4.326, 6.179], [10.076, 6.903, 7.971], [2.091, 6.423, 10.912], [9.946, 9.043, 11.787], [9.13, 8.247, 6.092], [6.52, 6.773, 7.934], [8.006, 0.011, 6.024], [4.091, 8.047, 9.992], [5.602, 4.932, 6.113], [1.937, 6.441, 5.871], [1.212, 7.373, 9.921], [5.473, 0.71, 6.761], [4.908, 10.424, 16.946], [7.048, 4.171, 8.166], [5.677, 8.22, 10.172], [9.766, 10.467, 7.877], [8.572, 0.565, 10.346], [4.059, 6.86, 8.878], [3.426, 9.444, 9.527], [2.983, 0.517, 9.458], [5.105, 4.537, 9.801], [9.618, 4.23, 12.367], [3.003, 5.303, 5.333], [2.064, 6.485, 7.496], [0.285, 10.101, 12.71], [7.452, 4.932, 13.533], [2.595, 5.143, 10.058], [4.502, 6.083, 14.261], [3.913, 1.186, 6.605], [8.622, 8.149, 11.503], [6.639, 4.012, 9.765], [6.518, 9.847, 16.987], [1.797, 9.457, 12.786], [9.46, 9.825, 6.387], [8.977, 6.659, 12.05], [7.665, 1.368, 8.219], [1.809, 9.397, 6.128], [8.152, 7.937, 9.916], [6.841, 5.403, 7.11], [6.835, 9.361, 8.137], [0.21, 1.049, 11.923], [0.568, 1.912, 10.576], [6.793, 7.977, 8.993], [0.389, 10.054, 5.603], [3.007, 0.001, 5.896], [7.483, 1.284, 11.313], [3.948, 2.685, 5.887], [3.841, 5.247, 9.054], [1.074, 7.456, 8.332], [0.328, 6.162, 5.566], [9.141, 1.09, 8.893], [9.542, 6.713, 6.444], [3.261, 8.117, 15.36], [3.537, 4.511, 7.66], [6.595, 2.515, 10.521], [6.217, 0.399, 11.86], [1.188, 3.255, 11.236], [3.166, 1.264, 8.051], [1.465, 8.93, 7.691], [3.708, 1.0, 13.314], [3.355, 7.397, 11.309], [2.218, 7.992, 5.366], [10.341, 10.34, 14.268], [8.333, 5.209, 12.183], [8.254, 5.712, 6.331], [1.432, 0.786, 9.796], [6.946, 0.243, 7.267], [7.88, 0.332, 16.791], [9.706, 8.968, 21.23], [2.702, 2.471, 19.661], [7.951, 4.875, 21.656], [7.954, 1.061, 20.141], [9.7, 2.473, 19.658], [4.453, 1.061, 20.144], [0.615, 0.104, 16.153], [7.666, 1.422, 17.967], [2.702, 7.719, 19.644], [0.954, 10.113, 21.662], [9.149, 9.809, 16.954], [7.957, 10.117, 21.662], [9.704, 5.191, 19.842], [6.204, 8.97, 21.234], [6.202, 10.446, 19.852], [0.956, 6.306, 20.124], [5.938, 2.603, 13.642], [3.562, 2.805, 15.526], [4.45, 10.116, 21.667], [2.277, 5.997, 15.878], [9.709, 7.719, 19.642], [2.704, 3.724, 21.242], [6.203, 3.727, 21.238], [7.952, 2.431, 21.614], [2.797, 2.687, 17.523], [9.702, 3.725, 21.24], [9.705, 10.445, 19.846], [3.929, 3.771, 12.628], [4.709, 2.068, 12.025], [4.701, 4.046, 14.39], [4.455, 2.429, 21.618], [1.25, 3.779, 17.134], [7.846, 5.49, 16.028], [0.954, 1.06, 20.14], [6.287, 3.213, 17.726], [0.933, 6.602, 18.049], [0.954, 7.67, 21.6], [0.577, 4.825, 15.691], [0.954, 4.869, 21.658], [7.837, 2.811, 14.248], [7.91, 1.18, 15.441], [4.57, 1.188, 17.898], [6.204, 5.192, 19.836], [7.957, 7.677, 21.596], [6.199, 2.472, 19.657], [2.706, 5.189, 19.844], [2.666, 7.502, 17.336], [7.954, 6.31, 20.122], [9.156, 3.991, 15.408], [4.455, 4.873, 21.658], [7.92, 7.121, 17.808], [2.704, 8.968, 21.232], [1.272, 1.162, 17.769], [9.86, 7.799, 17.526], [0.95, 2.426, 21.615], [4.458, 6.585, 17.925], [9.711, 6.456, 15.997], [4.446, 3.806, 17.89], [6.206, 7.722, 19.644], [3.86, 1.366, 10.457], [8.257, 1.944, 12.542], [4.276, 9.064, 17.556], [1.072, 8.844, 16.931], [7.633, 4.624, 17.784], [4.457, 7.676, 21.596], [7.477, 8.694, 12.438], [5.998, 7.78, 17.514], [2.704, 10.444, 19.848], [6.424, 3.879, 15.715], [2.317, 0.405, 15.283], [4.454, 6.308, 20.123], [3.362, 9.588, 13.944], [3.249, 6.644, 14.911], [3.57, 1.364, 14.899], [1.154, 4.03, 13.97], [6.219, 9.425, 12.551], [6.425, 7.072, 15.633], [5.476, 7.35, 14.325], [4.712, 0.284, 15.42], [5.148, 8.679, 13.47]]}, "structure_after_r2SCAN": {"cell_angstrom": [10.5, 10.5, 27.0], "elements": "O O Si O Si O Si O O O O Si O Si O O Si O O O O O O Si O O O O Si O O O Si Si Si O O Si O O Si O Si O O Si Si O O Si O Si Si O Si Si O O O O O O O O O O O Si O O Si Si Hf O O Hf O Hf Hf O O O O O O Hf O Hf O O O O O Hf Hf O Hf Hf O O Hf Hf O O Hf Hf Hf O O Hf O Hf O O O O O O Hf Hf O O O Hf O Hf O O O O O O O O O O O O Hf O O O Hf Hf Be Be O Be O Be O O", "tags": "11100011000100101010111111001111011110100100110001010000101110011011010122222211221222221121222212211121121121211122221212121121112111112112112111111111", "positions_angstrom": [[7.524, 5.072, 10.694], [1.248, 5.885, 12.135], [0.659, 4.375, 12.395], [10.055, 2.446, 9.129], [4.059, 4.326, 6.179], [10.076, 6.903, 7.971], [2.075, 6.469, 10.904], [9.949, 9.191, 11.647], [9.13, 8.247, 6.092], [6.52, 6.773, 7.934], [8.006, 0.011, 6.024], [4.092, 8.067, 9.984], [5.602, 4.932, 6.113], [1.937, 6.441, 5.871], [1.195, 7.414, 9.919], [5.473, 0.71, 6.761], [4.768, 10.784, 16.764], [7.048, 4.171, 8.166], [5.68, 8.206, 10.169], [9.766, 10.467, 7.877], [8.529, 0.622, 10.348], [4.051, 6.896, 8.854], [3.427, 9.466, 9.541], [3.023, 0.547, 9.469], [5.078, 4.587, 9.805], [9.532, 4.385, 12.311], [3.003, 5.303, 5.333], [2.064, 6.485, 7.496], [0.235, 10.249, 12.598], [7.375, 5.249, 13.421], [2.56, 5.196, 10.025], [4.352, 6.379, 14.075], [3.913, 1.186, 6.605], [8.622, 8.3, 11.429], [6.631, 4.117, 9.746], [6.373, 10.194, 16.799], [1.767, 9.666, 12.646], [9.46, 9.825, 6.387], [9.022, 6.834, 11.994], [7.665, 1.368, 8.219], [1.809, 9.397, 6.128], [8.171, 7.994, 9.865], [6.841, 5.403, 7.11], [6.835, 9.361, 8.137], [0.127, 1.212, 11.869], [0.563, 2.016, 10.528], [6.793, 7.977, 8.993], [0.389, 10.054, 5.603], [3.007, 0.001, 5.896], [7.47, 1.412, 11.292], [3.948, 2.685, 5.887], [3.814, 5.29, 9.036], [1.074, 7.456, 8.332], [0.328, 6.162, 5.566], [9.141, 1.09, 8.893], [9.542, 6.713, 6.444], [3.184, 8.443, 15.187], [3.537, 4.511, 7.66], [6.617, 2.641, 10.478], [6.194, 0.581, 11.858], [1.121, 3.385, 11.186], [3.166, 1.264, 8.051], [1.465, 8.93, 7.691], [3.589, 1.336, 13.139], [3.348, 7.423, 11.294], [2.218, 7.992, 5.366], [10.234, 10.455, 14.133], [8.301, 5.427, 12.093], [8.254, 5.712, 6.331], [1.501, 0.884, 9.858], [6.946, 0.243, 7.267], [7.74, 0.667, 16.616], [9.537, 9.37, 21.014], [2.533, 2.873, 19.445], [7.782, 5.277, 21.441], [7.786, 1.463, 19.926], [9.531, 2.875, 19.442], [4.284, 1.463, 19.929], [0.487, 0.436, 15.971], [7.51, 1.778, 17.761], [2.534, 8.121, 19.429], [0.785, 10.515, 21.446], [9.005, 10.154, 16.795], [7.788, 10.519, 21.446], [9.535, 5.593, 19.626], [6.036, 9.372, 21.018], [6.034, 10.848, 19.636], [0.787, 6.708, 19.909], [5.866, 2.953, 13.44], [3.42, 3.13, 15.331], [4.282, 10.518, 21.451], [2.082, 6.369, 15.629], [9.54, 8.121, 19.426], [2.536, 4.126, 21.027], [6.034, 4.129, 21.022], [7.783, 2.833, 21.398], [2.64, 3.057, 17.317], [9.533, 4.127, 21.024], [9.536, 10.847, 19.63], [3.796, 4.029, 12.457], [4.671, 2.357, 11.88], [4.565, 4.355, 14.204], [4.286, 2.831, 21.402], [1.115, 4.194, 17.01], [7.698, 5.824, 15.829], [0.785, 1.462, 19.924], [6.106, 3.568, 17.507], [0.769, 6.96, 17.832], [0.785, 8.072, 21.384], [0.414, 5.159, 15.542], [0.785, 5.271, 21.442], [7.754, 3.116, 14.099], [7.802, 1.479, 15.249], [4.434, 1.567, 17.69], [6.035, 5.594, 19.621], [7.788, 8.079, 21.38], [6.03, 2.874, 19.442], [2.537, 5.591, 19.628], [2.506, 7.858, 17.129], [7.786, 6.712, 19.907], [9.017, 4.295, 15.293], [4.286, 5.275, 21.442], [7.761, 7.481, 17.611], [2.535, 9.37, 21.016], [1.12, 1.545, 17.562], [9.697, 8.151, 17.311], [0.781, 2.828, 21.399], [4.299, 6.956, 17.716], [9.546, 6.794, 15.794], [4.28, 4.189, 17.67], [6.037, 8.124, 19.428], [4.002, 1.381, 10.371], [8.238, 2.136, 12.481], [4.119, 9.44, 17.374], [0.937, 9.196, 16.754], [7.443, 4.987, 17.59], [4.288, 8.078, 21.38], [7.464, 8.851, 12.344], [5.842, 8.136, 17.302], [2.535, 10.846, 19.633], [6.279, 4.189, 15.518], [2.184, 0.727, 15.097], [4.285, 6.71, 19.907], [3.328, 9.909, 13.778], [3.103, 6.981, 14.703], [3.405, 1.692, 14.71], [1.012, 4.116, 13.945], [6.221, 9.625, 12.473], [6.271, 7.39, 15.44], [5.346, 7.615, 14.145], [4.584, 0.634, 15.234], [5.079, 8.937, 13.304]]}, "run_times": ["melt and quench of 2 cells with the learned potential PET-MAD, 64 runs (152 atoms): 2,042 to 4,110 s each on 4 vCPUs (AMD EPYC, Intel Xeon).", "r²SCAN relaxation, 128 runs (152 atoms): 95 to 919 s each on 16 vCPUs (AMD EPYC, Intel Xeon).", "HSE06 single point, 4 runs (152 atoms): 384 to 696 s each on 16 vCPUs (AMD EPYC, Intel Xeon)."]}